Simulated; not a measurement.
{"reaction": "Ir(allyl)(C2H4)2 → Ir(allyl)(C2H4) + C2H4", "what": "Loss of C2H4 from (allyl)bis(ethylene)iridium as a neutral molecule, in the gas", "ligands": {"allyl": "allyl", "C2H4": "ethylene"}, "about": "Each species is calculated as one uncharged molecule in vacuum, in its lowest form found, whatever its form in a real solid, liquid or vapour. Molecules are chosen to fill series, and some have never been made.", "series": ["Loss of C2H4 from Ir(C2H4)2Z as a neutral molecule, in the gas"], "method": {"program": "The DFT code, in Gaussian basis sets, with all electrons and scalar relativity (X2C).", "structures": "Shapes, conformers and spins were searched with the learned potential OrbMol-v2. The lowest few of each spin were then relaxed in PBE0-D3(BJ), which also gave the harmonic vibrations. That used x2c-TZVPPall on C and H, and the energies' basis on other atoms.", "energies": "Single points on those structures, each with a search for lower electronic states, in x2c-TZVPPall (quadruple zeta from K on) with added diffuse functions, and with no counterpoise correction. Open shells are unrestricted, and so is a singlet where that lowers it. Each species has the spin that is lowest in ωB97M-V, which is the main method. ωB97M(2) is a double hybrid. Its second-order term can fail badly for a partly filled d shell, above all in the first row.", "CCSD(T)": "On restricted Hartree–Fock orbitals, in x2c-TZVPPall, plus MP2's change on going to x2c-QZVPPall with added diffuse functions. Hf to Hg instead have cc-pwCVTZ-PP and cc-pwCVQZ-PP, with core potentials. The valence is correlated, with any shells just under it, and the rest is frozen. It isn't extrapolated to a complete basis.", "thermal_terms": "An ideal gas at 1 bar, of rigid rotors with PBE0-D3(BJ)'s unscaled harmonic vibrations. The entropy of modes under about 100 cm⁻¹ is damped by Grimme's formula. Only one conformer counts, so entropies and free energies of floppy molecules are rough. All the methods share these terms, and the spin–orbit shift.", "charges_and_bond_orders": "Intrinsic charges and spin populations come from the DFT code's own form of intrinsic atomic orbitals, and bond orders are Wiberg–Mayer indices in similar orbitals.", "spin_orbit_coupling": "Its shift is that of self-consistent two-component PBE0, in a triple-zeta basis with spin–orbit core potentials on heavy atoms. A light degenerate radical has its first-order lowering instead, and a free F, Cl or Br atom has its hydride's shift plus that lowering (an atom's from the DFT code's built-in PBE atom)."}, "check_against_measurements": "This reaction counts as unchecked, as the check had too few cases like it. On 25 measured binding enthalpies of neutral ligands (mostly CO on transition metals, and amines and ethers on group 13), ωB97M-V is off by a mean of 13 kJ/mol (12%), and misses the marks that were set beforehand.", "check_of_the_search": "Of 139 random reactions that were searched again, with 2.5 times the effort and other random starts, 0 of 263 species and 2 of 32 saddles came out over 4 kJ/mol lower. The largest fall in a barrier was 41 kJ/mol (13%). The reaction enthalpies moved by a mean of 0.1 kJ/mol (0.04%). That leaves out 1 whose repeat hadn't ended.", "products_less_reactants": {"enthalpy_at_298_K_kJ_per_mol": {"ωB97M-V": 154.8, "PBE0-D3(BJ)": 160.9, "r²SCAN-D4": 160.4, "ωB97M(2)": 167.3, "CCSD(T)": 152.5}, "agreement": "The 5 values agree on its sign. They span 15 kJ/mol, or 10% of ωB97M-V's.", "its_parts_kJ_per_mol": {"ωB97M-V electronic energy": 165.5, "spin–orbit shift": -1.7, "PBE0-D3(BJ) zero-point energy": -13.1, "heating to 298 K": 4.1}, "PBE0-D3(BJ)_entropy_at_298_K_J_per_mol_K": 176, "ωB97M-V_Gibbs_energy_at_1_bar_kJ_per_mol": {"298 K": 102, "500 K": 67, "700 K": 33}, "D3(BJ)_dispersion's_part_of_PBE0's_value_kJ_per_mol": 17.1}, "the_broken_bond_in_PBE0-D3(BJ)": {"ligand": "C2H4", "binds": "by 2 of its 2 possible donor atoms", "distances_Å": {"Ir–C": [2.117, 2.157]}, "sum_of_those_bonds'_orders": 1.12, "ligand's_intrinsic_charge_e": -0.15, "ligand's_Bader_charge_e": -0.11, "electronic_energy_to_part_the_unrelaxed_fragments_kJ_per_mol": 265, "their_relaxation_afterwards_kJ_per_mol": {"the rest": -44, "the ligand": -49}}, "ceilings_on_the_rate": {"method": "A rough ceiling, as no path was searched: the equilibrium constant, times the rate at which the two products would rejoin if every collision of hard spheres 5 Å across did so, and at most kT/h. A barrier to rejoining, a change of spin or the need to line up makes the real rate lower, perhaps by powers of ten. It's the forward rate alone, in the high-pressure limit, so a small molecule at a reactor's pressure can be far slower, and a surface far faster. The rates aren't checked against measurements, and an error of 10 kJ/mol changes one 8-fold at 300 °C. The methods share their entropies, whose error can be tenfold too, and isn't in the spread.", "200 °C": {"log10_of_the_rate_per_s": {"ωB97M-V": 2.0, "PBE0-D3(BJ)": 1.3, "r²SCAN-D4": 1.4, "ωB97M(2)": 0.6, "CCSD(T)": 2.2}, "spread_across_methods_in_powers_of_ten": 1.6, "in_ωB97M-V": {"set_by": "the products' parting", "ΔH_kJ_per_mol": 153, "log10_of_the_prefactor_of_exp(−ΔH/RT)_per_s": 18.9}}, "300 °C": {"log10_of_the_rate_per_s": {"ωB97M-V": 4.9, "PBE0-D3(BJ)": 4.3, "r²SCAN-D4": 4.4, "ωB97M(2)": 3.7, "CCSD(T)": 5.1}, "spread_across_methods_in_powers_of_ten": 1.3, "in_ωB97M-V": {"set_by": "the products' parting", "ΔH_kJ_per_mol": 152, "log10_of_the_prefactor_of_exp(−ΔH/RT)_per_s": 18.8}}, "400 °C": {"log10_of_the_rate_per_s": {"ωB97M-V": 6.9, "PBE0-D3(BJ)": 6.4, "r²SCAN-D4": 6.5, "ωB97M(2)": 5.9, "CCSD(T)": 7.1}, "spread_across_methods_in_powers_of_ten": 1.1, "in_ωB97M-V": {"set_by": "the products' parting", "ΔH_kJ_per_mol": 151, "log10_of_the_prefactor_of_exp(−ΔH/RT)_per_s": 18.6}}}, "species": [{"species": "Ir(allyl)(C2H4)2", "name": "(allyl)bis(ethylene)iridium", "formula": "C7H13Ir", "spin": "singlet", "spins_tried": ["singlet", "triplet"], "starts_relaxed": {"by the learned potential": 38, "by DFT, until clearly higher": 2}, "in_PBE0-D3(BJ)": {"bonds_to_the_centre": [{"ligand": "allyl", "count": 1, "binds": "by 3 of its 3 possible donor atoms", "distances_Å": {"Ir–C": [2.137, 2.154, 2.154]}, "sum_of_those_bonds'_orders": 1.36, "ligand's_intrinsic_charge_e": -0.25}, {"ligand": "C2H4", "count": 1, "binds": "by 2 of its 2 possible donor atoms", "distances_Å": {"Ir–C": [2.117, 2.123]}, "sum_of_those_bonds'_orders": 1.05, "ligand's_intrinsic_charge_e": -0.25}, {"ligand": "C2H4", "count": 1, "binds": "by 2 of its 2 possible donor atoms", "distances_Å": {"Ir–C": [2.117, 2.157]}, "sum_of_those_bonds'_orders": 1.12, "ligand's_intrinsic_charge_e": -0.15}], "angles_degrees": {"C2H4–Ir–C2H4": [105], "C2H4–Ir–allyl": [117, 137]}, "centre's_charge_e": {"intrinsic": 0.65, "Bader": 0.48}, "dipole_moment_D": 0.58, "highest_filled_level_eV": -5.81, "orbital_gap_eV": 4.98, "zero_point_energy_kJ_per_mol": 473.8, "entropy_at_298_K_J_per_mol_K": 405, "strongest_harmonic_infrared_bands_[cm⁻¹,km/mol]": [[404, 19], [1240, 50], [3119, 36], [3129, 28], [3220, 18]], "atoms_Å": "Ir 0.000 0.000 0.000; C 0.067 1.196 1.790; C -0.388 1.978 0.708; C -1.549 1.496 0.054; H -0.647 0.741 2.470; H 1.029 1.432 2.230; H 0.225 2.763 0.279; H -1.879 1.966 -0.863; H -2.345 1.066 0.658; C -1.099 -0.695 -1.678; C 0.015 -1.530 -1.463; H -1.102 0.034 -2.480; H -2.085 -1.032 -1.374; H 0.882 -1.468 -2.113; H -0.144 -2.503 -1.011; C 1.581 -1.169 0.886; C 2.111 -0.125 0.104; H 1.573 -1.079 1.966; H 1.610 -2.187 0.521; H 2.524 0.756 0.585; H 2.533 -0.331 -0.873"}}, {"species": "Ir(allyl)(C2H4)", "name": "(allyl)(ethylene)iridium", "formula": "C5H9Ir", "spin": "singlet", "spins_tried": ["singlet", "triplet"], "starts_relaxed": {"by the learned potential": 54, "by DFT, until clearly higher": 5}, "in_PBE0-D3(BJ)": {"bonds_to_the_centre": [{"ligand": "allyl", "count": 1, "binds": "by 3 of its 3 possible donor atoms", "distances_Å": {"Ir–C": [2.039, 2.074, 2.122]}, "sum_of_those_bonds'_orders": 1.89, "ligand's_intrinsic_charge_e": -0.19}, {"ligand": "C2H4", "count": 1, "binds": "by 2 of its 2 possible donor atoms", "distances_Å": {"Ir–C": [2.09, 2.1]}, "sum_of_those_bonds'_orders": 1.21, "ligand's_intrinsic_charge_e": -0.22}], "angles_degrees": {"C2H4–Ir–allyl": [149]}, "centre's_charge_e": {"intrinsic": 0.41, "Bader": 0.33}, "dipole_moment_D": 0.23, "highest_filled_level_eV": -5.6, "orbital_gap_eV": 3.97, "zero_point_energy_kJ_per_mol": 326.5, "entropy_at_298_K_J_per_mol_K": 362, "strongest_harmonic_infrared_bands_[cm⁻¹,km/mol]": [[415, 11], [500, 25], [1235, 44], [3096, 24], [3123, 14]], "atoms_Å": "Ir 0.000 0.000 0.000; C 0.471 1.686 -1.046; C 1.185 1.690 0.204; C 1.996 0.561 0.454; H -0.324 2.418 -1.161; H 0.988 1.448 -1.973; H 0.898 2.364 1.003; H 2.352 0.405 1.469; H 2.626 0.132 -0.318; C -1.182 -0.903 -1.483; C -1.712 -1.181 -0.207; H -0.594 -1.650 -2.006; H -1.662 -0.175 -2.128; H -1.491 -2.142 0.258; H -2.617 -0.701 0.151"}}, {"species": "C2H4", "name": "ethylene", "formula": "C2H4", "smiles": "C=C", "spin": "singlet"}], "run_times": ["search over shapes, conformers and spins, with the learned potential OrbMol-v2, 3 runs (6 to 21 atoms): 14 to 293 s each on 4 vCPUs (AMD EPYC).", "PBE0-D3(BJ) relaxations and vibrations, in the DFT code, 2 runs (15 to 21 atoms): 351 to 438 s each on 8 vCPUs (AMD EPYC).", "single points in four functionals, with PBE0's charges and bond orders, in the DFT code, 2 runs (15 to 21 atoms): 193 to 377 s each on 8 vCPUs (AMD EPYC).", "PBE0-D3(BJ) relaxations and vibrations, in the DFT code (6 atoms): 10 s on 4 vCPUs (AMD EPYC).", "single points in four functionals, with PBE0's charges and bond orders, in the DFT code (6 atoms): 17 s on 4 vCPUs (AMD EPYC).", "PBE0 single points without and with spin–orbit coupling, in the DFT code (21 atoms): 18 s on 8 vCPUs (AMD EPYC).", "CCSD(T) in a triple-zeta basis, and MP2 in a quadruple-zeta one, in the DFT code (21 atoms): 330 s on 32 vCPUs (AMD EPYC).", "PBE0 single points without and with spin–orbit coupling, in the DFT code, 2 runs (6 to 15 atoms): 3 to 21 s each on 4 vCPUs (AMD EPYC).", "CCSD(T) in a triple-zeta basis, and MP2 in a quadruple-zeta one, in the DFT code (15 atoms): 191 s on 16 vCPUs (AMD EPYC).", "CCSD(T) in a triple-zeta basis, and MP2 in a quadruple-zeta one, in the DFT code (6 atoms): 5 s on 4 vCPUs (AMD EPYC).", "PBE0-D3(BJ) single points of the two unrelaxed fragments, in the DFT code (15 atoms): 27 s on 8 vCPUs (AMD EPYC)."]}